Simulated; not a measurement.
{"formula": "FrKN4", "space_group": "I4_1/amd", "property": "magnetic moments under pressure", "method": {"name": "r²SCAN, from cells of slightly less and more volume with the shape and atoms relaxed, at 0 K", "program": "dft", "known_error": "In our tests of r²SCAN on three strongly magnetic metals, the net moment's fall with pressure was within 12% of the measured one in two of them, but three times too small in YFe₂, and in 29 crystals whose d ln m/d ln V was 1 or more, another meta-GGA found no magnetic order in half, and typically differed by a factor of two in the rest."}, "notes": ["The values leave out spin–orbit coupling.", "The remaining notes are on the crystal's structure and ground state.", "Nearly all the compounds of Fr from which the hull is built are copies of like elements' compounds, so a missing competing phase is likelier than usual.", "r²SCAN can give a metal moments that are too large, or that the real one lacks, and can choose the wrong order."], "caution": "The crystal's structure or ground state is in some doubt; see the notes after the results.", "values": {"log_moment_slope_with_log_volume": 0.76, "hydrostatic_bulk_modulus_GPa": 19.3}, "structure": {"origin_choice": 2, "cell": {"a": 6.67, "c": 12.595}, "sites": [["Fr", "4a", 0, 0.75, 0.125], ["K", "4b", 0, 0.25, 0.375], ["N", "16h", 0, 0.1627, 0.6111]], "relaxed_in": "r²SCAN", "starting_structure": "a guess, made by putting other elements into another crystal's structure, with its cell estimated from like compounds, by learned potentials and a fit to DFT's volumes"}, "ground_state": {"method": "r²SCAN", "program": "dft", "energy_above_hull_meV_per_atom": 7, "magnetic_order": "ferromagnetic", "kind_of_order_is_decided_in_this_method": false}, "notes_on_the_results": {"notes": ["With 2% less and more volume (steps of 0.02 in ln V), and the shape and atoms relaxed, in the same magnetic order, the pressure changes by +0.41 and −0.36 GPa, which is a bulk modulus of 19.3 GPa. Each 1% of volume changes a by 0.28% and c by 0.43%.", "The integral of the spin density's size, which is 0.28 μB per atom, changes by −1.25% when squeezed and by +1.80% when stretched, so d ln m/d ln V is 0.76. The net moment changes by −0.020 and +0.029 μB per formula unit.", "The remaining notes are on the crystal's structure and ground state.", "The magnetic order is undecided, since a rougher run with opposed spins, which are slight within the atomic spheres, ended near or below parallel spins and wasn't followed up."]}, "run_times": {"this_property": ["r²SCAN relaxation in a fixed cell, 5 runs (12 atoms, 392 k-points, spin-polarised): from 17 s (1 step) to 92 s (5 steps) on 16 vCPUs, summing to 4.2 min."]}}